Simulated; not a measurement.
{"formula": "C6H16Br2GeP2", "space_group": "C2/c", "property": "effective masses", "method": {"name": "r²SCAN+rVV10 without spin–orbit coupling or phonons, as the bare bands' conductivity masses, averaged over each edge's carriers at 300 K", "program": "The DFT code and BoltzTraP2 26.3.1"}, "notes": ["A carrier's mass is the harmonic mean over directions.", "The distance to the next band is the least at one k-point, among the states within 0.1 eV of the edge.", "Coordinates of k are in the reciprocal axes of the conventional cell.", "The remaining notes are on the crystal's structure and ground state.", "In a crystal of molecules, the gap in r²SCAN+rVV10 was typically 35 to 45% narrower than by G₀W₀ in our tests."], "caution": "Some of these results are doubtful; see the notes after them.", "values": {"electron_mass_mₑ": 1.2, "electron_masses_by_direction_mₑ": {"at 22° from the normal to the bc plane": 0.99, "at 8° from [10−1]": 1.2, "along b": 1.6}, "electron_density_of_states_mass_mₑ": 1.9, "effective_density_of_conduction_states_at_300_K_per_cm3": 6.5e+19, "conduction_bottom_at": "near k = (0.31, 0, 0.2)", "distance_to_the_next_conduction_band_eV": 0.16, "hole_mass_mₑ": 12, "hole_masses_by_direction_mₑ": {"along b": 8.0, "at 8° from the normal to the bc plane": 11, "at 8° from c": 35}, "hole_density_of_states_mass_mₑ": 13, "effective_density_of_valence_states_at_300_K_per_cm3": 1.2e+21, "valence_top_at": "Γ", "distance_to_the_next_valence_band_eV": 0.0}, "structure": {"cell": {"a": 9.603, "b": 10.838, "c": 12.281, "beta": 110.15}, "sites": [["Ge", "4e", 0, 0.0194, 0.25], ["C", "8f", 0.0323, 0.2195, 0.0239], ["C", "8f", 0.0783, 0.3321, 0.2473], ["C", "8f", 0.1915, 0.3177, 0.7925], ["P", "8f", 0.1111, 0.1913, 0.1777], ["H", "8f", 0.049, 0.1382, 0.9774], ["H", "8f", 0.0856, 0.2394, 0.5004], ["H", "8f", 0.0894, 0.2993, 0.0044], ["H", "8f", 0.0957, 0.4108, 0.1974], ["H", "8f", 0.1338, 0.3341, 0.7005], ["H", "8f", 0.1617, 0.3368, 0.3345], ["H", "8f", 0.1551, 0.2307, 0.819], ["H", "8f", 0.1696, 0.3932, 0.8434], ["Br", "8f", 0.2481, 0.0364, 0.4455]], "relaxed_in": "r²SCAN+rVV10", "starting_structure": "a measured one from the Crystallography Open Database"}, "ground_state": {"method": "r²SCAN+rVV10", "program": "dft", "energy_above_hull_meV_per_atom": 23, "magnetic_order": "none"}, "notes_on_the_results": {"notes": ["HSE06 puts the valence top at zone-boundary point k = (0, 0, 0.5), so the holes' masses may differ from these.", "With spin–orbit coupling the valence top is at a point near k = (0.08, 0, 0.33), so the holes' masses may differ from these."], "on_the_method": {"known_error": "We have no test on crystals of molecules or on bands as narrow as its holes', whose masses depend strongly on the functional, and whose real carriers often hop as small polarons."}}, "run_times": {"this_property": ["r²SCAN+rVV10 single point with band energies, 7 runs (54 atoms, 18 k-points): from 6 s (bands at 2 k-points) to 55 s (bands at 320 k-points) on 16 vCPUs (AMD EPYC), summing to 3.5 min.", "BoltzTraP2, band interpolation and Boltzmann transport (54 atoms, 6 bands, 544 irreducible k-points): 11 s on 4 vCPUs (AMD EPYC).", "Together these used 56 vCPU-minutes."]}}